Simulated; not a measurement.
{"material": "Ag(111) on Ti₂N(111) (anti-rutile structure)", "family": "metal films on conducting carbides and nitrides", "design": {"metal": "Ag(111)", "substrate": "Ti2N(111)"}, "interface": "Ag(111) on Ti₂N(111) (anti-rutile structure)", "metal_structure": "fcc", "model": "A clean film on a clean face, at 0 K. It is strained to a common cell with at least six of its atoms to a layer, and never to a smaller one or a multiple of that, even where the two lattices match, so it usually meets the face at many different sites. The work of adhesion is the work to part them, or twice the metal's surface energy if that is less. The contact angle follows from it by the Young–Dupré equation.", "method": "r²SCAN+rVV10 with PAW at 450 eV, in the DFT code. The learned potential PET-MAD searched for the face's reconstruction and the film's placing, and DFT relaxed the lowest that it found, with the ceramic's lower half held and the film's outer layers rigid. There is no dipole correction. Each material's crystal and surface energy, and an insulator's band edges, were calculated once beforehand, and aren't among this design's timed runs.", "check_against_measurements": {"summary": "The work of adhesion was compared with published wetting, mostly read at second hand (Samsonov 1980, Xiao 1996, Nicholas 1998, Frage 2002, and others). Nearly all is of liquid drops, whose works were divided by 0.78, the median ratio of the liquids' measured tensions to the calculated surface energies. Only six pairs on these crystals were scored, too few for a verdict. Changes between Ag, Cu, Co and Ni on TiN were 0.89 J/m² off, against 1.68 for predicting none. The one change of substrate was 2.7 J/m² off, against a single doubtful angle for Co on ZrN, so the least change is supported only for a change of metal. On TiN and TiC, Ag, Cu, Co and Sn came out 0.5 to 1.2 J/m² too high. Pairs that reacted in the laboratory or were disputed were left out, though some are allowed here, such as Co on TiC. The angle was not scored, and the height is unchecked. Those six are all on the rock salt structure. Two that were found later, Cu on Mo₂C and Ag on Ti₂SnC, were missed by 0.1 and 0.2 J/m². The second was calculated to wet fully, so its value is just twice silver's surface energy. The other structures are unchecked, as are films of Sb, Bi and compounds.", "properties": {"work of adhesion": {"bar": "missed, with an error in a change of 1.30 J/m² where at most 0.45 was allowed, on 4 independent changes where 8 were needed", "least_change_taken_as_resolved": "1.5 J/m²"}}}, "work_of_adhesion_J_per_m2": 2.09, "work_to_part_J_per_m2": 2.09, "work_to_part_before_sides_relax_J_per_m2": 2.32, "work_to_part_by_PET_MAD_J_per_m2": 1.74, "given_back_as_sides_relax_J_per_m2": {"film": 0.08, "ceramic": 0.15}, "contact_angle_degrees": 46, "metal_surface_energy_J_per_m2": 1.24, "ceramic_surface_energy_mean_of_both_faces_J_per_m2": 2.54, "first_layer_above_highest_ceramic_atom_angstrom": 2.4, "first_layer_to_nearest_ceramic_atom": {"Ag–Ti": {"least_angstrom": 2.68, "mean_angstrom": 2.87, "film_atoms": 14, "film_atoms_near_the_least": 11, "near_means_within_angstrom": 0.35}, "Ag–N": {"least_angstrom": 2.52, "mean_angstrom": 3.15, "film_atoms": 14, "film_atoms_near_the_least": 3, "near_means_within_angstrom": 0.35}}, "in_the_top_angstrom_of_a_cell_of_the_bare_face": "2 N and 4 Ti", "area_angstrom2": 96.3, "film_principal_strains": [0.0049, -0.0483], "angle_as_laid_between_film_shortest_in_plane_bond_and_face_shortest_repeat_degrees": 0.0, "k_mesh": [5, 2, 1], "crystals": ["Ti₂N is indexed in P42/mnm, with a = 4.925 Å, c = 3.019 Å, as DFT relaxed it. It started from the Crystallography Open Database's entry 1100031, which PET-MAD relaxed first."], "structure_relaxed_by_PET_MAD": {"cell_angstrom": [[5.776, 0.0, 0.0], [-1.044, 16.671, 0.0], [0.0, 0.0, 27.889]], "elements": ["Ti", "Ti", "Ti", "Ti", "Ti", "Ti", "Ti", "Ti", "Ti", "N", "N", "N", "Ti", "Ti", "Ti", "N", "N", "N", "Ti", "Ti", "Ti", "N", "N", "N", "Ti", "Ti", "Ti", "Ti", "Ti", "Ti", "Ti", "Ti", "Ti", "N", "N", "N", "Ti", "Ti", "Ti", "Ti", "Ti", "Ti", "Ti", "Ti", "Ti", "N", "N", "N", "Ti", "Ti", "Ti", "N", "N", "N", "Ti", "Ti", "Ti", "Ti", "Ti", "Ti", "Ti", "Ti", "Ti", "N", "N", "N", "Ti", "Ti", "Ti", "N", "N", "N", "Ag", "Ag", "Ag", "Ag", "Ag", "Ag", "Ag", "Ag", "Ag", "Ag", "Ag", "Ag", "Ag", "Ag", "Ag", "Ag", "Ag", "Ag", "Ag", "Ag", "Ag", "Ag", "Ag", "Ag", "Ag", "Ag", "Ag", "Ag", "Ag", "Ag", "Ag", "Ag", "Ag", "Ag", "Ag", "Ag", "Ag", "Ag", "Ag", "Ag", "Ag", "Ag", "Ag", "Ag", "Ag", "Ag", "Ag", "Ag", "Ag", "Ag", "Ag", "Ag", "Ag", "Ag", "Ag", "Ag"], "positions_angstrom": [[2.951, 2.21, 5.558], [4.528, 7.767, 5.558], [0.329, 13.324, 5.558], [0.097, 2.614, 5.78], [1.674, 8.171, 5.78], [3.251, 13.728, 5.78], [4.093, 4.924, 5.756], [-0.106, 10.481, 5.756], [1.471, 16.038, 5.756], [1.325, 1.003, 5.5], [2.902, 6.56, 5.5], [4.48, 12.117, 5.5], [1.266, 5.348, 5.914], [2.843, 10.905, 5.914], [4.42, 16.462, 5.914], [4.2, 3.179, 6.795], [0.001, 8.736, 6.795], [1.578, 14.293, 6.795], [1.386, 1.049, 7.736], [2.963, 6.606, 7.736], [4.54, 12.163, 7.736], [1.295, 5.35, 7.95], [2.872, 10.907, 7.95], [4.45, 16.464, 7.95], [4.272, 1.461, 7.94], [0.072, 7.018, 7.94], [1.65, 12.575, 7.94], [2.548, 3.717, 7.915], [4.126, 9.274, 7.915], [-0.073, 14.831, 7.915], [5.421, 4.132, 8.15], [1.222, 9.689, 8.15], [2.799, 15.246, 8.15], [2.622, 1.981, 9.091], [4.199, 7.538, 9.091], [0.0, 13.095, 9.091], [1.442, 5.347, 10.029], [3.047, 10.899, 10.032], [4.598, 16.464, 10.022], [2.758, 0.367, 10.379], [4.333, 5.918, 10.387], [0.153, 11.478, 10.393], [0.897, 2.496, 10.164], [2.485, 8.043, 10.159], [4.065, 13.608, 10.167], [5.512, 4.197, 10.246], [1.338, 9.752, 10.25], [2.899, 15.312, 10.238], [3.768, 3.078, 10.393], [-0.416, 8.641, 10.39], [1.157, 14.198, 10.386], [0.901, 0.897, 11.389], [2.468, 6.456, 11.396], [4.075, 12.015, 11.414], [-0.193, 4.127, 12.305], [1.468, 9.683, 12.303], [2.996, 15.252, 12.296], [2.893, 4.845, 12.624], [4.572, 10.414, 12.622], [0.299, 15.953, 12.578], [4.894, 1.323, 12.373], [0.696, 6.881, 12.409], [2.294, 12.465, 12.375], [3.86, 3.079, 12.47], [-0.28, 8.644, 12.456], [1.271, 14.202, 12.477], [2.164, 2.011, 12.688], [3.76, 7.6, 12.656], [-0.423, 13.14, 12.67], [4.716, 5.858, 12.542], [0.587, 11.412, 12.553], [3.157, 0.29, 12.566], [3.579, 9.642, 15.09], [6.522, 9.682, 15.282], [5.128, 12.031, 15.27], [3.883, 14.45, 14.879], [8.1, 12.049, 15.184], [6.724, 14.442, 15.189], [5.271, 16.9, 15.029], [3.965, 19.293, 15.084], [8.182, 16.863, 15.134], [6.813, 19.288, 15.34], [5.541, 21.622, 14.891], [5.1, 7.316, 15.334], [8.382, 21.658, 15.352], [7.941, 7.317, 14.95], [3.588, 8.064, 17.597], [6.529, 8.076, 17.647], [5.09, 10.442, 17.635], [3.725, 12.858, 17.626], [8.008, 10.464, 17.626], [6.62, 12.844, 17.605], [5.224, 15.221, 17.526], [3.849, 17.603, 17.536], [8.144, 15.228, 17.531], [6.723, 17.582, 17.602], [5.328, 19.99, 17.621], [3.989, 22.369, 17.666], [8.249, 19.98, 17.661], [6.825, 22.362, 17.584], [3.551, 6.43, 20.036], [6.439, 6.43, 20.036], [5.052, 8.811, 20.036], [3.665, 11.193, 20.036], [7.94, 8.811, 20.036], [6.553, 11.193, 20.036], [5.166, 13.574, 20.036], [3.779, 15.956, 20.036], [8.054, 13.574, 20.036], [6.668, 15.956, 20.036], [5.28, 18.337, 20.036], [3.894, 20.719, 20.036], [8.169, 18.337, 20.036], [6.782, 20.719, 20.036], [3.627, 9.605, 22.389], [6.515, 9.605, 22.389], [5.128, 11.987, 22.389], [3.741, 14.368, 22.389], [8.016, 11.987, 22.389], [6.629, 14.368, 22.389], [5.242, 16.75, 22.389], [3.855, 19.131, 22.389], [8.131, 16.75, 22.389], [6.744, 19.131, 22.389], [5.357, 21.513, 22.389], [5.014, 7.224, 22.389], [8.245, 21.513, 22.389], [7.902, 7.224, 22.389]]}, "structure_relaxed_by_DFT": {"cell_angstrom": [[5.776, 0.0, 0.0], [-1.044, 16.671, 0.0], [0.0, 0.0, 27.889]], "elements": ["Ti", "Ti", "Ti", "Ti", "Ti", "Ti", "Ti", "Ti", "Ti", "N", "N", "N", "Ti", "Ti", "Ti", "N", "N", "N", "Ti", "Ti", "Ti", "N", "N", "N", "Ti", "Ti", "Ti", "Ti", "Ti", "Ti", "Ti", "Ti", "Ti", "N", "N", "N", "Ti", "Ti", "Ti", "Ti", "Ti", "Ti", "Ti", "Ti", "Ti", "N", "N", "N", "Ti", "Ti", "Ti", "N", "N", "N", "Ti", "Ti", "Ti", "Ti", "Ti", "Ti", "Ti", "Ti", "Ti", "N", "N", "N", "Ti", "Ti", "Ti", "N", "N", "N", "Ag", "Ag", "Ag", "Ag", "Ag", "Ag", "Ag", "Ag", "Ag", "Ag", "Ag", "Ag", "Ag", "Ag", "Ag", "Ag", "Ag", "Ag", "Ag", "Ag", "Ag", "Ag", "Ag", "Ag", "Ag", "Ag", "Ag", "Ag", "Ag", "Ag", "Ag", "Ag", "Ag", "Ag", "Ag", "Ag", "Ag", "Ag", "Ag", "Ag", "Ag", "Ag", "Ag", "Ag", "Ag", "Ag", "Ag", "Ag", "Ag", "Ag", "Ag", "Ag", "Ag", "Ag", "Ag", "Ag"], "positions_angstrom": [[2.951, 2.21, 5.558], [4.528, 7.767, 5.558], [0.329, 13.324, 5.558], [0.097, 2.614, 5.78], [1.674, 8.171, 5.78], [3.251, 13.728, 5.78], [4.093, 4.924, 5.756], [-0.106, 10.481, 5.756], [1.471, 16.038, 5.756], [1.325, 1.003, 5.5], [2.902, 6.56, 5.5], [4.48, 12.117, 5.5], [1.266, 5.348, 5.914], [2.843, 10.905, 5.914], [4.42, 16.462, 5.914], [4.2, 3.179, 6.795], [0.001, 8.736, 6.795], [1.578, 14.293, 6.795], [1.386, 1.049, 7.736], [2.963, 6.606, 7.736], [4.54, 12.163, 7.736], [1.295, 5.35, 7.95], [2.872, 10.907, 7.95], [4.45, 16.464, 7.95], [4.272, 1.461, 7.94], [0.072, 7.018, 7.94], [1.65, 12.575, 7.94], [2.548, 3.717, 7.915], [4.126, 9.274, 7.915], [-0.073, 14.831, 7.915], [5.421, 4.132, 8.15], [1.222, 9.689, 8.15], [2.799, 15.246, 8.15], [2.622, 1.981, 9.091], [4.199, 7.538, 9.091], [0.0, 13.095, 9.091], [1.421, 5.363, 10.026], [3.022, 10.916, 10.027], [4.576, 16.48, 10.019], [2.724, 0.322, 10.337], [4.296, 5.877, 10.341], [0.119, 11.432, 10.343], [0.922, 2.494, 10.178], [2.503, 8.04, 10.166], [4.088, 13.604, 10.173], [5.508, 4.184, 10.23], [1.334, 9.737, 10.24], [2.896, 15.299, 10.225], [3.802, 3.028, 10.366], [-0.389, 8.594, 10.366], [1.192, 14.142, 10.36], [0.919, 0.878, 11.397], [2.49, 6.439, 11.406], [4.094, 11.997, 11.415], [-0.198, 4.102, 12.274], [1.458, 9.65, 12.291], [2.988, 15.218, 12.269], [2.894, 4.794, 12.602], [4.573, 10.364, 12.596], [0.298, 15.898, 12.559], [4.919, 1.281, 12.398], [0.717, 6.835, 12.414], [2.322, 12.42, 12.386], [3.872, 3.027, 12.475], [-0.27, 8.594, 12.468], [1.283, 14.151, 12.484], [2.182, 1.951, 12.696], [3.775, 7.542, 12.672], [-0.4, 13.082, 12.679], [4.71, 5.816, 12.542], [0.585, 11.369, 12.558], [3.157, 0.25, 12.571], [3.567, 9.634, 15.012], [6.54, 9.676, 15.247], [5.154, 12.01, 15.219], [3.919, 14.453, 14.828], [8.132, 12.062, 15.171], [6.748, 14.426, 15.121], [5.282, 16.911, 14.982], [3.958, 19.297, 15.055], [8.188, 16.863, 15.078], [6.827, 19.299, 15.287], [5.55, 21.622, 14.832], [5.124, 7.325, 15.28], [8.404, 21.67, 15.298], [7.952, 7.304, 14.939], [3.584, 8.05, 17.51], [6.532, 8.066, 17.581], [5.078, 10.424, 17.55], [3.729, 12.853, 17.552], [8.009, 10.455, 17.562], [6.614, 12.827, 17.526], [5.223, 15.213, 17.444], [3.846, 17.592, 17.479], [8.143, 15.213, 17.455], [6.719, 17.568, 17.52], [5.328, 19.982, 17.546], [3.994, 22.359, 17.585], [8.249, 19.968, 17.58], [6.822, 22.349, 17.504], [3.548, 6.431, 19.907], [6.436, 6.431, 19.907], [5.049, 8.813, 19.907], [3.662, 11.194, 19.907], [7.937, 8.813, 19.907], [6.55, 11.194, 19.907], [5.163, 13.576, 19.907], [3.776, 15.957, 19.907], [8.051, 13.576, 19.907], [6.664, 15.957, 19.907], [5.278, 18.339, 19.907], [3.89, 20.72, 19.907], [8.166, 18.339, 19.907], [6.779, 20.72, 19.907], [3.624, 9.606, 22.26], [6.512, 9.606, 22.26], [5.125, 11.988, 22.26], [3.738, 14.37, 22.26], [8.013, 11.988, 22.26], [6.626, 14.37, 22.26], [5.239, 16.751, 22.26], [3.852, 19.133, 22.26], [8.128, 16.751, 22.26], [6.741, 19.133, 22.26], [5.354, 21.514, 22.26], [5.011, 7.225, 22.26], [8.242, 21.514, 22.26], [7.899, 7.225, 22.26]]}, "run_times": ["search of a film's placings with PET-MAD (128 atoms): 43 s on 16 vCPUs (Intel Xeon).", "r²SCAN+rVV10 relaxation of a slab, 5 runs (56 to 128 atoms): 109 to 468 s each on 16 vCPUs (AMD EPYC, Intel Xeon)."]}